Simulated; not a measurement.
{"formula": "Sr2AlGe", "space_group": "P2_1/m", "property": "plasma frequency and Fermi velocity", "method": {"name": "r²SCAN", "program": "The DFT code and BoltzTraP2 26.3.1", "known_error": "In our tests on 28 metals, its plasma frequencies missed the measured ones by 13% in the median and were mostly too high, most of all in the magnets Fe and FeSn, at 1.7 and 2.6 times the measured."}, "notes": ["BoltzTraP2 interpolated the bands from 248 irreducible k-points. The sums over the Fermi surface are at 300 K, without spin–orbit coupling. The plasma frequency is Drude's, unscreened. All electrons are taken to have one mean free path λ, which isn't calculated. Correlations that make electrons heavier are left out."], "values": {"plasma_frequency_eV": 2.08, "rms_fermi_velocity_1e5_m_per_s": 3.11, "resistivity_times_mean_free_path_1e-16_ohm_m2": 38.4, "lowest_plasma_frequency_eV": 1.3, "highest_plasma_frequency_eV": 2.5, "resistivity_times_mean_free_path_along_best_axis_1e-16_ohm_m2": 28.3, "resistivity_times_mean_free_path_along_worst_axis_1e-16_ohm_m2": 79.9}, "structure": {"cell": {"a": 6.437, "b": 4.29, "c": 9.382, "beta": 107.22}, "sites": [["Sr", "2e", 0.2042, 0.25, 0.4252], ["Sr", "2e", 0.7168, 0.25, 0.9333], ["Al", "2e", 0.6552, 0.25, 0.2792], ["Ge", "2e", 0.1539, 0.25, 0.7833]], "relaxed_in": "r²SCAN", "starting_structure": "a calculated one from the Alexandria database"}, "ground_state": {"method": "r²SCAN", "program": "dft", "energy_above_hull_meV_per_atom": 46, "magnetic_order": "none"}, "notes_on_the_results": {"notes": ["The plasma frequency is 2.50 eV at 18° from the normal to the ab plane, 2.24 along b and 1.30 at 18° from a, with a root mean square of 2.08. On their own k-mesh, these sums have 0.53 states per eV and atom at the Fermi level.", "The resistivity times λ is 28.3 × 10⁻¹⁶ Ω m² at 18° from the normal to the ab plane, 33.0 along b and 79.9 at 18° from a, with a harmonic mean of 38.4."]}, "run_times": {"this_property": ["r²SCAN single point with band energies, 3 runs (8 atoms, 192 k-points): from 9 s (bands at 92 k-points) to 15 s (bands at 320 k-points) on 16 vCPUs (AMD EPYC), summing to 36 s.", "BoltzTraP2, band interpolation and Boltzmann transport, 2 runs (8 atoms, 4 bands): 2 s (92 irreducible k-points) and 2 s (248 irreducible k-points) on 4 vCPUs (AMD EPYC).", "Together these used 9.9 vCPU-minutes."]}}